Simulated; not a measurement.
{"formula": "LaFeN3", "space_group": "P2_1/m", "property": "band gap", "method": {"name": "HSE06, without phonons or spin–orbit coupling", "program": "dft", "known_error": "In our tests on 44 magnetic insulators of 3d metals, HSE06 missed the measured gap, mostly an edge of absorption, by 0.7 eV on average, and was usually too wide."}, "notes": ["Whether the gap is direct is judged in the zone of the magnetic cell, which is twice as large as the crystal's primitive cell and folds its bands.", "HSE06 can open a false gap in a magnetic chalcogenide, pnictide or intermetallic compound of V, Cr, Fe, Co or Ni that is really a metal, or make a real gap far too wide: in one of our tests three times the measured one.", "The remaining notes are on the crystal's structure and ground state.", "r²SCAN can give a metal moments that are too large, or that the real one lacks, and can choose the wrong order."], "caution": "The crystal's structure or ground state is in some doubt; see the notes after the results.", "structure": {"cell": {"a": 3.941, "b": 5.612, "c": 6.097, "beta": 103.08}, "sites": [["La", "2e", 0.4328, 0.25, 0.7596], ["Fe", "2e", 0.1196, 0.25, 0.1905], ["N", "2a", 0, 0, 0], ["N", "2e", 0.5435, 0.25, 0.3722], ["N", "2e", 0.8695, 0.25, 0.4442]], "relaxed_in": "r²SCAN", "starting_structure": "a calculated one from the Alexandria database"}, "values": {"band_gap_eV": 0.41, "gap_type": "direct", "least_direct_gap_eV": 0.41}, "ground_state": {"method": "r²SCAN", "program": "dft", "energy_above_hull_meV_per_atom": 195, "band_gap_eV": 0.0, "magnetic_order": "antiferromagnetic"}, "notes_on_the_results": {"notes": ["The remaining notes are on the crystal's structure and ground state.", "The crystal's relaxation began in space group Cmcm with 10 atoms in the primitive cell, and didn't keep that symmetry.", "Another structure of this formula, one built by analogy with a form of LaMnN₃, in space group C2/m, lies 30 meV per atom below the crystal.", "Against the structure on which the magnetic orders were first compared, the lowest one's relaxation strains the crystal by up to 5.2% and shifts atoms by up to 0.21 Å.", "The ground state's bands, in r²SCAN, touch or overlap only slightly, and that functional can close a real gap."]}, "run_times": {"this_property": ["HSE06 single point with band energies, 2 runs (20 atoms, 80 k-points, spin-polarised): 2.3 min (bands at 10 k-points) and 3.3 min (bands at 5 k-points) on 16 vCPUs (Intel Xeon).", "HSE06 single point with band energies (20 atoms, 80 k-points, bands at 10 k-points, spin-polarised): 2.5 min on 32 vCPUs (Intel Xeon).", "PBEsol+U single point, 4 runs (20 atoms, 12 k-points, spin-polarised): 14 to 18 s each on 4 vCPUs (Intel Xeon), summing to 67 s.", "PBEsol+U search for the lowest filling of the orbitals (20 atoms, 12 k-points, spin-polarised, light settings): 29 s on 4 vCPUs (Intel Xeon).", "Together these used 2.9 vCPU-hours."]}}